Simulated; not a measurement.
{"formula": "CaNb2F12", "space_group": "C2", "property": "piezoelectric response", "method": {"name": "r²SCAN+rVV10, from the Berry phases and stresses of strained cells, the Born charges and the vibrations at Γ, at 0 K, with the response to a field in r²SCAN", "program": "dft", "known_error": "In our tests of r²SCAN on three crystals like wurtzite, d₃₃ was 2 to 20% from the measured one, and a soft crystal's coefficients, or those whose electrons' and atoms' parts largely cancel, can be much further off."}, "notes": ["The coefficients are the independent ones of one domain, in Voigt's notation, with x along a and y in the plane of a and b. e is for a held strain, and d for a free crystal. Both change sign in the inverted crystal.", "The remaining notes are on the crystal's structure and ground state.", "The gap of a halide in r²SCAN+rVV10 is typically 25 to 35% too narrow, by our tests."], "structure": {"cell": {"a": 5.071, "b": 8.723, "c": 9.766, "beta": 100.72}, "sites": [["Ca", "2a", 0, 0, 0], ["Nb", "4c", 0.0998, 0.6659, 0.2802], ["F", "4c", 0.0938, 0.8156, 0.8551], ["F", "4c", 0.1008, 0.5186, 0.8548], ["F", "4c", 0.153, 0.1639, 0.8545], ["F", "4c", 0.1852, 0.6653, 0.6256], ["F", "4c", 0.2081, 0.0067, 0.6257], ["F", "4c", 0.2106, 0.3259, 0.6254]], "relaxed_in": "r²SCAN+rVV10", "starting_structure": "a guess, made by putting other elements into another crystal's structure, and relaxing or resizing it with learned potentials"}, "values": {"largest_longitudinal_e_C_per_m2": 0.06, "largest_longitudinal_d_pC_per_N": 4.8, "largest_shear_d_pC_per_N": 13.5, "size_of_hydrostatic_d_pC_per_N": 0.4, "largest_longitudinal_g_mV_m_per_N": 90.5, "largest_thickness_coupling_k2_percent": 0.2, "largest_shear_thickness_coupling_k2_percent": 1.7, "largest_clamped_film_e31f_C_per_m2": 0.16, "largest_harvesting_figure_GPa": 0.48, "e_C_per_m2": {"e14": 0.06, "e16": 0.05, "e21": 0.06, "e22": -0.06, "e23": -0.01, "e25": -0.1, "e34": -0.01, "e36": 0.01}, "d_pC_per_N": {"d14": 11.3, "d16": 9.2, "d21": 4.9, "d22": -4.8, "d23": -0.5, "d25": -9.2, "d34": -1.7, "d36": 0.1}, "elastic_constants_GPa": {"C11": 29.6, "C12": 9.6, "C13": 12.0, "C22": 29.9, "C23": 9.4, "C33": 43.2, "C44": 8.3, "C55": 15.6, "C66": 9.9, "C15": 4.2, "C25": -4.2, "C35": 0.3, "C46": -3.7}}, "ground_state": {"method": "r²SCAN+rVV10", "program": "dft", "energy_above_hull_meV_per_atom": 6, "magnetic_order": "none"}, "notes_on_the_results": {"notes": ["The longitudinal e is largest in size along b, at −0.06 C/m². Of that, +0.03 comes from the electrons with the atoms held, and −0.09 from the atoms' shifts, to which the vibration at 476 cm⁻¹ (95% F, by kinetic energy) gives −0.10.", "A plate's most nearly longitudinal thickness vibration has a coupling k² of up to 0.2%, with the plate's normal along b. Along it, the static permittivity with the cell held is 5.8, and the stiffness against stretching is 30 GPa. A shear thickness vibration's k² is up to 1.7%, with the normal along (x, y, z) = (−0.42, 0.71, 0.57). Its motion is along (x, y, z) = (0.88, 0.43, 0.19), with an e of 0.08 C/m² in size and a stiffness at zero field of 7.1 GPa. The static permittivity along that normal is 5.9.", "In a film that its substrate holds in the plane, the transverse coefficient e₃₁,f, which is the charge on its faces for a stretch in the plane, is up to 0.16 C/m² in size, with the film's normal along b. With that normal, e₃₁,f is +0.16 C/m² for a stretch along (x, y, z) = (0.80, 0.00, −0.60), against −0.07 for one across that. Of the +0.16, 0.00 comes from the electrons with the atoms held, and +0.16 from the atoms' shifts, to which the vibration at 476 cm⁻¹ (95% F, by kinetic energy) gives +0.21. The harvesting figure e₃₁,f²/ε is up to 0.48 GPa, with the normal along b, where the film's relative permittivity is 5.8.", "In size, the largest longitudinal d is 4.8 pC/N, along b. The largest voltage coefficient g of a plate with electrodes on its faces, which is d over the free crystal's permittivity, both along its normal, is 90.5 mV m/N, along b. The largest shear coefficient of any cut is 13.5 pC/N in size, with the field along (x, y, z) = (−0.93, 0.00, 0.37), and the shear in the plane normal to the field. The hydrostatic coefficient, which is the polarisation that an equal pressure on all sides gives, is 0.4 pC/N in size. For a field along the polar axis, in whichever sense gives the larger result, the least of the three principal strain coefficients is −4.8 pC/N.", "The remaining notes are on the crystal's structure and ground state.", "The crystal's relaxation began in space group P1 with 15 atoms in the primitive cell, and ended within 0.03 Å of the higher symmetry of space group C2."]}, "run_times": {"this_property": ["r²SCAN+rVV10 finite-difference Γ-point phonons with their ground state (15 atoms, 60 k-points): 5.8 min on 16 vCPUs (AMD EPYC).", "r²SCAN DFPT permittivity and Born charges with their ground state (15 atoms, 60 k-points, further k-points of its own for the field's response): 15 s on 16 vCPUs (AMD EPYC).", "r²SCAN+rVV10 single point with Berry-phase polarisation, 13 runs (15 atoms, 75 k-points): 8 to 15 s each on 16 vCPUs (AMD EPYC), summing to 2.1 min.", "Together these used 2.2 vCPU-hours."]}}